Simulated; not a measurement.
{"formula": "Zn4Se3S", "space_group": "P-43m", "property": "elastic stiffness", "method": {"name": "r²SCAN, from the stresses under strains of about 1% with the atoms relaxed, at 0 K", "program": "dft", "known_error": "In our tests of r²SCAN on semiconductors and insulators without moments, the bulk modulus was typically 6% from the measured one (167 crystals), and the shear modulus 4%, mostly too high (57)."}, "notes": ["The constants are the independent ones, in Voigt's notation.", "The first three moduli are a polycrystal's, as Hill's means of Reuss's and Voigt's bounds, and they give the sound speeds and the Debye temperature. The hydrostatic bulk modulus is a single crystal's, in the limit of zero pressure. The minimum conductivity is Cahill's estimate of what vibrations alone would carry in the same solid fully disordered, at high temperature, and isn't the crystal's.", "An elastically stable crystal can still have unstable vibrations.", "The remaining notes are on the crystal's structure and ground state.", "The gap in r²SCAN is typically 20 to 30% too narrow, by our tests."], "values": {"bulk_modulus_GPa": 68.0, "shear_modulus_GPa": 31.3, "young_modulus_GPa": 81.4, "poisson_ratio": 0.3, "elastically_stable": true, "elastic_constants_GPa": {"C11": 93.9, "C12": 55.1, "C44": 43.2}, "density_g_per_cm3": 5.02, "hydrostatic_bulk_modulus_GPa": 68.0, "bulk_modulus_bounds_GPa": [68.0, 68.0], "shear_modulus_bounds_GPa": [28.9, 33.7], "universal_anisotropy_index": 0.82, "bulk_over_shear_modulus": 2.17, "young_moduli_along_x_y_z_GPa": [53.1, 53.1, 53.1], "linear_compressibilities_along_x_y_z_per_TPa": [4.9, 4.9, 4.9], "longitudinal_sound_speed_km_per_s": 4.67, "transverse_sound_speed_km_per_s": 2.5, "mean_sound_speed_km_per_s": 2.79, "debye_temperature_K": 297, "minimum_lattice_thermal_conductivity_W_per_m_K": 0.69}, "structure": {"cell": {"a": 5.597}, "sites": [["Zn", "4e", 0.2436, 0.2436, 0.2436], ["Se", "3c", 0, 0.5, 0.5], ["S", "1a", 0, 0, 0]], "relaxed_in": "r²SCAN", "starting_structure": "an ordered model of a disordered alloy, made by putting other elements into a structure from the Materials Project or the Crystallography Open Database and relaxing it with the learned potential PET-OMat"}, "ground_state": {"method": "r²SCAN", "program": "dft", "energy_above_hull_meV_per_atom": 7, "magnetic_order": "none"}, "run_times": {"this_property": ["r²SCAN relaxation in a fixed cell for the elastic constants, 2 runs (8 atoms, 108 k-points, 4 steps): 25 to 30 s each on 4 vCPUs."]}}